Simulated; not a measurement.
{"step": "CCHC(O)CHC* → CCHCO* + CHC*", "face": "Ru(0001)", "about": "Part of a network of reactions for the thermal atomic layer deposition of Ru on itself. The slab was cut from the crystal at rev-vdW-DF2's lattice (a = 2.711, c = 4.276 Å), and is 6.4 Å thick, with its lowest 50% of atoms held. In rev-vdW-DF2's tests of this slab with Cl, CO and an adatom, a finer k-mesh than the energies' moved an energy of adsorption by up to 0.01 eV (0.5%), a wider cell (where the site was the same) by 0.01 eV (0.6%), and more held layers by 0.07 eV (3.3%), where the percentages are of those energies' mean size.", "method": "Plane-wave PAW DFT in our DFT code. rev-vdW-DF2 made the structures and vibrations, from starts that learned potentials proposed, and r²SCAN+rVV10, optB88-vdW and RPBE are single points on those structures. optB88-vdW is close kin to rev-vdW-DF2, so their agreement shows little, and RPBE has no dispersion, so it binds large fragments too weakly. A star marks what is adsorbed. Each fragment is alone in its cell on a clean face, where a film that grows is crowded and rough. Energies are electronic, with no zero-point energy unless they say so. The slab is Ru64, with its lowest 32 atoms held, in a cell of 1.02 nm² by 22.5 Å, with a dipole correction. Its k-mesh is 2×2 shifted for structures and 3×3 shifted for energies, which are extrapolated from a Gaussian smearing of 0.2 eV. Each energy had a search for lower electronic states. rev-vdW-DF2's also tested for a magnet, and the other methods have spin only where it found one. Wavenumbers are with the slab held still, so by the reduced mass the stretch of a bond to one of its atoms is too low, by up to about half where that atom is much the lighter. Reactants and products are each at their lowest found, and apart, from runs that aren't among those timed here. Atoms count as bonded within 1.22 times the sum of their covalent radii plus 0.1 Å, and hollows of different stacking aren't told apart.", "search": "The learned potential PET-MAD began 18 scans and 40 guesses with the bonds half made, and refined the lowest, which it also tried at 24 other places. Another learned potential climbed from 32 copies of the lowest tops. DFT tried 1 of the lowest paths, and a lower one may exist. Moves between sites and conformers are taken to be faster than the step. One calculator jumped between all these structures, which is the likely cause of any warning on its trajectory's energy.", "known_errors": ["Against 15 barriers of small molecules on Ru, Rh, Ir and NiAl, derived from measurements (three are those of functionals that match molecular beams, one of them RPBE), the mean absolute error was 0.41 eV (46% of the mean size) in rev-vdW-DF2, 0.50 (55%) in r²SCAN+rVV10, 0.35 (39%) in optB88-vdW and 0.16 (18%) in RPBE. On average rev-vdW-DF2 put the 7 from the gas 0.56 eV (77%) too low, the 5 splittings on the surface 0.29 eV (31%) too low and the 3 recombinations 0.28 eV (22%) too high. In rev-vdW-DF2, 29 differences between them of over 0.2 eV (0.87 on average) were 58% off, and 86% had the right sign. So rev-vdW-DF2 missed our pass mark (0.2 eV and 25%, with differences under 50% off and 85% right in sign). RPBE met it. Trends between faces are barely tested. No measured case had a halogen, a precursor or a large ligand, or was on Mo or a silicide.", "A random 162 steps were searched again on PET-MAD alone, about three times as hard and from another seed. In rev-vdW-DF2 its top was over 0.1 eV lower (about 14% of a typical barrier) in 24, and that much higher in 11. Only 10 of the lower ones were converged saddles that lead to the products, and those were at most 0.5 eV lower.", "As a test of the program alone, VASP made r²SCAN+rVV10 single points on the same structures for 1099 steps of smaller fragments without spin. Its barriers differed from our DFT code's by a mean 0.004 eV (0.6% of their mean size), and by at most 0.03."], "outcome": "The top is a saddle that was converged on DFT's forces, with a negative curvature along its mode. DFT relaxations from its two sides gave the structures before and after it. Those could stop at 0.05 eV/Å, so either may be a shelf and no true minimum.", "top_above_the_reactants_eV": {"rev-vdW-DF2": 1.13, "r²SCAN+rVV10": 1.17, "optB88-vdW": 1.17, "RPBE": 1.17, "range": "0.04 eV, 3% of their mean size (0.04 eV without RPBE)"}, "reaction_energy_eV": {"rev-vdW-DF2": 0.15, "r²SCAN+rVV10": 0.1, "optB88-vdW": 0.21, "RPBE": 0.14, "range": "0.11 eV, 73% of their mean size (0.11 eV without RPBE)", "signs": "agree"}, "rates": {"about": "By transition-state theory, at kT/h over the highest in free energy of the top and the two sides, with no tunnelling, diffusion or count of equivalent paths. Where two fragments meet, a constant is per site, and is to be multiplied by both coverages. The adsorbate's atoms vibrate harmonically on a rigid slab, with imaginary modes and those under 50 cm⁻¹ raised to that, which understates the entropy of what is loosely bound.", "°C": [200, 300, 400], "forward": {"rev-vdW-DF2_zero_point_change_to_the_top_eV": -0.1, "rev-vdW-DF2_prefactor_over_the_top_at_300_°C_per_s": "1.5e+13", "log10_rate_constant_per_s": {"rev-vdW-DF2": [2.1, 4.1, 5.5], "r²SCAN+rVV10": [1.6, 3.7, 5.2], "optB88-vdW": [1.6, 3.7, 5.2], "RPBE": [1.7, 3.8, 5.2], "range": [0.5, 0.4, 0.3], "range_without_RPBE": [0.5, 0.4, 0.3]}}, "backward": {"rev-vdW-DF2_zero_point_change_to_the_top_eV": 0.0, "rev-vdW-DF2_prefactor_over_the_top_at_300_°C_per_s": "5.1e+12", "log10_rate_constant_per_s": {"rev-vdW-DF2": [2.2, 4.0, 5.3], "r²SCAN+rVV10": [1.3, 3.3, 4.7], "optB88-vdW": [2.3, 4.2, 5.4], "RPBE": [1.7, 3.6, 5.0], "range": [1.0, 0.9, 0.7], "range_without_RPBE": [1.0, 0.9, 0.7]}}}, "in_rev-vdW-DF2": {"apart": {"CCHC(O)CHC*": "C to 3 Ru (×2); C to 1 Ru (×2); O to 1 Ru", "CHC*": "C to 3 Ru (×2)", "CCHCO*": "C to 3 Ru (×2); C to 1 Ru; O to 1 Ru"}, "along_the_path": {"before": {"eV_against_the_top_on_the_structures_mesh": -1.12, "parting_C2–C4_Å": 1.48, "bonded": "C to 3 Ru (×2); C to 1 Ru (×2); O to 1 Ru"}, "top": {"eV_against_the_top_on_the_structures_mesh": 0.0, "parting_C2–C4_Å": 2.08, "bonded": "C to 3 Ru (×3); C to 1 Ru (×2); O to 1 Ru"}, "after": {"eV_against_the_top_on_the_structures_mesh": -0.66, "parting_C2–C4_Å": 3.11, "bonded": "C to 3 Ru (×4); O to 1 Ru; C to 1 Ru"}}, "at_the_top": {"bonds_to_the_slab_Å": {"C1–Ru(s)": [1.99, 2.01, 2.2], "C2–Ru(s)": [2.04], "C4–Ru(s)": [2.25, 2.28, 2.49], "O5–Ru(s)": [2.15], "C6–Ru(s)": [2.17], "C8–Ru(s)": [2.02, 2.03, 2.08]}, "own_bonds_Å": {"C1–C2": 1.36, "C2–H3": 1.09, "C4–O5": 1.28, "C4–C6": 1.47, "C6–H7": 1.09, "C6–C8": 1.44}, "bader_charge_e": -1.45, "bader_charges_e": {"C1": -0.4, "C2": -0.22, "H3": 0.13, "C4": 0.55, "O5": -1.05, "C6": -0.08, "H7": 0.08, "C8": -0.45}, "work_function_eV": {"clean": 5.3, "with_it": 4.96}, "d_band_centre_of_the_bonded_atoms_when_clean_eV": -1.46, "largest_move_of_a_slab_atom_Å": 0.14, "wavenumbers_cm-1": "350i 169 243 285 297 361 386 459 464 478 492 524 525 639 658 793 893 970 1116 1234 1311 1331 3047 3128", "structure_Å": "C1 0.00 0.00 1.37; C2 1.13 -0.38 2.03; H3 1.63 -0.20 2.98; C4 1.27 -2.43 1.76; O5 2.38 -2.97 2.13; C6 -0.05 -2.95 2.11; H7 -0.11 -3.76 2.84; C8 -1.17 -2.49 1.33; Ru(s) -1.27 -0.89 0.12; Ru(s) 1.55 -0.93 0.11; Ru(s) 0.14 1.52 0.07; Ru(s) 0.17 -3.35 -0.01; Ru(s) 2.88 -3.27 0.05; Ru(s) -2.59 -3.29 0.11"}}, "run_times": ["a search for a fragment's poses with the learned potential PET-MAD (72 atoms): 465 s on 16 vCPUs (AMD EPYC).", "a search for a step's saddles with the learned potential PET-MAD (72 atoms): 335 s on 16 vCPUs (AMD EPYC).", "rev-vdW-DF2 search for a saddle and its ends in our DFT code, with the learned potential PET-MAD choosing the steps (72 atoms): 386 s on 16 vCPUs (AMD EPYC).", "rev-vdW-DF2 relaxation of a slab in our DFT code (64 atoms): 29 s on 16 vCPUs (AMD EPYC).", "rev-vdW-DF2 single point on a slab in our DFT code, with a search for lower electronic states, 3 runs (64 to 72 atoms): 16 to 358 s each on 16 vCPUs (AMD EPYC).", "r²SCAN+rVV10 single point on a slab in our DFT code, with a search for lower electronic states, 2 runs (64 to 72 atoms): 130 to 169 s each on 16 vCPUs (AMD EPYC).", "optB88-vdW single point on a slab in our DFT code, with a search for lower electronic states, 2 runs (64 to 72 atoms): 32 to 59 s each on 16 vCPUs (AMD EPYC).", "RPBE single point on a slab in our DFT code, with a search for lower electronic states, 2 runs (64 to 72 atoms): 24 to 52 s each on 16 vCPUs (AMD EPYC).", "searches for saddles and their ends with a learned potential, and not DFT (72 atoms): 12 s on one shared H100.", "rev-vdW-DF2 force constants of an adsorbate by finite differences in our DFT code, 2 runs (72 atoms): 460 to 505 s each on 16 vCPUs (AMD EPYC)."]}